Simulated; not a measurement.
{"formula": "PtIn6Ga2O8", "space_group": "Fm-3m", "property": "surface energy and band edges", "of": {"face": "(1 1 1)", "termination": "3 O, with In3Ga at 0.61 Å beneath it as cut"}, "method": {"name": "r²SCAN on a slab, with HSE06 for the band edges that are marked so", "program": "dft", "known_error": "In our tests on ten faces, ionisation energies were on average 0.4 eV off in HSE06 and 0.8 in r²SCAN, and up to 1.1 and 1.7 too low (MgO), and seven faces' affinities 0.3 and 0.4 eV off on average, and up to 0.9 and 1.2; the surface energy is untested."}, "notes": ["The cut breaks 13.8 In–O (2.26 Å) bonds per nm², for the two new faces together.", "The slab is bare and stoichiometric. A learned potential (PET-OMat) chose its cut and starting positions, from which r²SCAN relaxed it, with its middle held. A reconstruction may have been missed.", "The remaining notes are on the crystal's structure and ground state.", "The gap of an oxide of Zn, Cd, In or tetravalent Sn in r²SCAN is often half the real one.", "With spin–orbit coupling a gap in r²SCAN is usually too narrow, so it needn't be nearer the real one than the gap without."], "values": {"surface_energy_J_per_m2": 0.68, "ionisation_energy_eV": 5.49, "electron_affinity_eV": 4.5, "ionisation_energy_hse06_eV": 5.72, "electron_affinity_hse06_eV": 4.14, "gap_at_face_eV": 0.99, "tensile_surface_stress_averaged_over_directions_N_per_m": 1.6, "outer_atoms_move_out_from_slab_middle_A": {"O": -0.06}}, "structure": {"cell": {"a": 10.03}, "sites": [["Pt", "4a", 0, 0, 0], ["In", "24e", 0.2537, 0, 0], ["Ga", "8c", 0.25, 0.25, 0.25], ["O", "32f", 0.3587, 0.3587, 0.3587]], "relaxed_in": "r²SCAN", "starting_structure": "a calculated one from the Materials Project", "slab": {"atoms": 51, "thickness_A": 17.4, "surface_cell": {"a": 7.09, "b": 7.09, "gamma": 120.0}}}, "ground_state": {"method": "r²SCAN", "program": "dft", "energy_above_hull_meV_per_atom": 0, "magnetic_order": "none"}, "notes_on_the_results": {"notes": ["The values leave out spin–orbit coupling, which takes the crystal's gap from 0.99 to 0.88 eV, and can move both band edges."]}, "run_times": {"this_property": ["The learned potential PET-OMat, first guess at the structure, which DFT may not use (17 atoms): 11 s on 4 vCPUs (AMD EPYC).", "The learned potential PET-OMat, screening and relaxations of candidate slabs, 4 runs: from 80 s (at most 128 atoms, 1 face) to 4.2 min (at most 200 atoms, 1 face) on 16 vCPUs, summing to 10 min.", "r²SCAN relaxation in a fixed cell (34 atoms, 16 k-points, cell with vacuum, 5 steps): 36 s on 4 vCPUs (Intel Xeon 6975P-C).", "r²SCAN relaxation in a fixed cell, 5 runs (cell with vacuum): from 21 s (51 atoms, 16 k-points, 5 steps) to 3.5 min (136 atoms, 8 k-points, 5 steps) on 16 vCPUs (AMD EPYC), summing to 7.3 min.", "r²SCAN single point, 6 runs: from 12 s (17 atoms, 96 k-points) to 55 s (51 atoms, 6 k-points, cell with vacuum) on 4 vCPUs, summing to 3.4 min.", "r²SCAN single point, 6 runs (cell with vacuum): from 15 s (51 atoms, 16 k-points) to 3.3 min (136 atoms, 8 k-points) on 16 vCPUs (AMD EPYC), summing to 6.9 min.", "r²SCAN single point with band energies, 3 runs (cell with vacuum): from 26 s (51 atoms, 16 k-points, bands at 7 k-points) to 4.7 min (136 atoms, 8 k-points, bands at 15 k-points) on 16 vCPUs (AMD EPYC), summing to 7.0 min.", "r²SCAN single point with band energies (17 atoms, 4×4×4 k-mesh, bands at 1 k-point): 14 s on 4 vCPUs (AMD EPYC).", "HSE06 single point (17 atoms, 4×4×4 k-mesh): 14 s on 16 vCPUs (AMD EPYC).", "HSE06 single point, 2 runs (cell with vacuum): 3.7 min (34 atoms, 9 k-points) and 14 min (51 atoms, 6 k-points) on 16 vCPUs (AMD EPYC).", "HSE06 single point, unfinished (85 atoms, 9 k-points, cell with vacuum): 5.0 h on 32 vCPUs (AMD EPYC).", "Together these used 174 vCPU-hours.", "These runs were for 3 cuts of its faces together."]}}